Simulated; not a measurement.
{"formula": "Rh6IrCu", "space_group": "C2/m", "property": "plasma frequency and Fermi velocity", "method": {"name": "r²SCAN", "program": "The DFT code and BoltzTraP2 26.3.1", "known_error": "In our tests on 28 metals, its plasma frequencies missed the measured ones by 13% in the median and were mostly too high, most of all in the magnets Fe and FeSn, at 1.7 and 2.6 times the measured."}, "notes": ["BoltzTraP2 interpolated the bands from 12751 irreducible k-points. The sums over the Fermi surface are at 300 K, without spin–orbit coupling. The plasma frequency is Drude's, unscreened. All electrons are taken to have one mean free path λ, which isn't calculated. Correlations that make electrons heavier are left out."], "values": {"plasma_frequency_eV": 4.52, "rms_fermi_velocity_1e5_m_per_s": 3.24, "resistivity_times_mean_free_path_1e-16_ohm_m2": 8.57, "lowest_plasma_frequency_eV": 4.43, "highest_plasma_frequency_eV": 4.69, "resistivity_times_mean_free_path_along_best_axis_1e-16_ohm_m2": 8.21, "resistivity_times_mean_free_path_along_worst_axis_1e-16_ohm_m2": 9.14}, "structure": {"cell": {"a": 8.446, "b": 3.788, "c": 7.594, "beta": 116.75}, "sites": [["Rh", "4i", 0.2465, 0, 0.8716], ["Rh", "4i", 0.2522, 0, 0.3781], ["Rh", "4i", 0.4984, 0, 0.7527], ["Ir", "2a", 0, 0, 0], ["Cu", "2c", 0, 0, 0.5]], "relaxed_in": "r²SCAN", "starting_structure": "a calculated one from the Alexandria database"}, "ground_state": {"method": "r²SCAN", "program": "dft", "energy_above_hull_meV_per_atom": 20, "magnetic_order": "none"}, "notes_on_the_results": {"notes": ["The plasma frequency is 4.69 eV at 6° from the normal to the bc plane, 4.44 along b and 4.43 at 6° from c, with a root mean square of 4.52. On their own k-mesh, these sums have 1.01 states per eV and atom at the Fermi level.", "The resistivity times λ is 8.21 × 10⁻¹⁶ Ω m² at 6° from the normal to the bc plane, 8.41 along b and 9.14 at 6° from c, with a harmonic mean of 8.57."]}, "run_times": {"this_property": ["r²SCAN single point with band energies, 24 runs (8 atoms, 450 k-points): from 10 s (bands at 202 k-points) to 22 s (bands at 1,062 k-points) on 16 vCPUs (AMD EPYC), summing to 7.2 min.", "BoltzTraP2, band interpolation and Boltzmann transport, 3 runs (8 atoms, 9 bands): from 3 s (202 irreducible k-points) to 10 s (1,440 irreducible k-points) on 4 vCPUs (AMD EPYC), summing to 17 s.", "BoltzTraP2, band interpolation and Boltzmann transport, 2 runs (8 atoms, 9 bands): 43 s (4,437 irreducible k-points) and 10 min (12,751 irreducible k-points) on 32 vCPUs (AMD EPYC).", "Together these used 7.8 vCPU-hours."]}}